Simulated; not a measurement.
{"formula": "Ba2Au5Sn3", "space_group": "Ibam", "property": "orbital make-up of the electronic states", "method": {"name": "r²SCAN, with Löwdin's projections of the states", "program": "our DFT code", "known_error": "In our tests on 61 crystals, our DFT code and VASP agreed within 0.05 eV on a centre and 1 point on a share nine times in ten, but another choice of orbitals often changes a share by 10 to 60% of itself, and typically moves a centre by 0.1 eV, or by 0.3 for an early metal's d and 0.7 for a metal's p."}, "notes": ["Our DFT code projects the states on free atoms' orbitals, made orthogonal by Löwdin's method, and our own script averages over energy, so counts and shares are approximate.", "A shell's centre is the mean energy of the middle 80% of its filled states, over all its element's atoms, and its marks are the means around their 10% and 90% points. Its count includes its share of the bonds, so a formally empty shell has one too.", "Energies are from the Fermi level, and states are counted down to −12 eV, or −17 for Ba 5p, Sn 5s and Sn 5p. A shell may have gaps between its marks, so its centre is a mean and needn't be a level. Weight in a distant band can pull a mark far out, and the centre too.", "Densities of states are of both spins, and are converged to about 5%, except beside narrow peaks and in dips. Those at the Fermi level are averaged over about 0.1 eV, so beside a steep edge they take in its tail.", "The rest of the states lies in shells that aren't named, such as most elements' outer s, or in no orbital, as between the atoms. Most metals' empty p shells aren't projected on, so their neighbours' counts and shares take in part of that weight.", "The empty d shell of Ba is projected on for the shares, and not for the counts.", "The d shell of Ba is wide enough to take in part of the neighbours' states, so its weight at the Fermi level can be too high.", "These states are calculated without spin–orbit coupling, which would split Au 5d, Ba 5p and Sn 5p."], "structure": {"cell": {"a": 11.191, "b": 13.341, "c": 6.909}, "sites": [["Ba", "8j", 0.2343, 0.1287, 0], ["Au", "4a", 0, 0, 0.25], ["Au", "8g", 0, 0.2685, 0.25], ["Au", "8j", 0.147, 0.3893, 0], ["Sn", "4b", 0.5, 0, 0.25], ["Sn", "8j", 0.1121, 0.8664, 0]], "relaxed_in": "r²SCAN", "starting_structure": "a calculated one from the Alexandria database"}, "values": {"filled_shells": {"Ba 5p": {"electrons_per_atom": 6.0, "centre_eV": -13.71, "lower_mark_eV": -13.8, "upper_mark_eV": -13.3}, "Au 5d": {"electrons_per_atom": 9.7, "centre_eV": -4.59, "lower_mark_eV": -5.6, "upper_mark_eV": -3.2}, "Sn 5s": {"electrons_per_atom": 1.7, "centre_eV": -7.37, "lower_mark_eV": -9.3, "upper_mark_eV": -2.0}, "Sn 5p": {"electrons_per_atom": 3.2, "centre_eV": -2.89, "lower_mark_eV": -6.1, "upper_mark_eV": -0.3}}, "states_at_the_fermi_level_per_eV_per_atom": 0.43, "mean_states_per_eV_per_atom_in_ranges_from_the_fermi_level": {"−1.5 to 0 eV": 0.43, "−0.3 to 0 eV": 0.52, "0 to 0.3 eV": 0.44, "0 to 1.5 eV": 0.38}, "shares_at_the_fermi_level_percent": {"Sn 5p": 43, "Ba 5d": 25, "Au 5d": 12, "Sn 5s": 4, "the rest": 17}, "states_at_the_fermi_level_per_eV_per_atom_of_its_element": {"Ba 5d": 0.55, "Au 5d": 0.1, "Sn 5s": 0.051, "Sn 5p": 0.62}}, "ground_state": {"method": "r²SCAN", "program": "our DFT code", "energy_above_hull_meV_per_atom": 12, "magnetic_order": "none"}, "notes_on_the_results": {"notes": ["Within 1.5 eV of the Fermi level the density of states, per eV and atom and averaged over about 0.1 eV, is highest (0.55) at −0.20 eV. Within 1.5 eV of the Fermi level it is lowest (0.29) at +1.30 eV."]}, "run_times": {"this_property": ["Our DFT code, r²SCAN single point with density of states, 2 runs (20 atoms, 6×6×6 k-mesh, 11×11×11 k-mesh for the density of states): 2.1 to 3.7 min each on 16 vCPUs.", "Of these, the runs added for the analysis of the shells (methods run: r²SCAN) used 33 vCPU-minutes.", "Of these, the runs added for the analysis of the Fermi level (methods run: r²SCAN) used 60 vCPU-minutes.", "A calculation may also rest on runs that weren't added for it."]}}